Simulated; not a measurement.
{"formula": "Cs3KTh2S6", "space_group": "C2/m", "property": "relaxed structure and formation energy", "method": {"name": "r²SCAN+rVV10", "program": "our DFT code"}, "notes": ["A learned potential took the relaxation's first steps, and DFT finished it. No distortion of lower symmetry was looked for, except any that an order of spins or orbitals brings, so the crystal may be unstable against one.", "The values with spin–orbit coupling rest on a further run, with no atom moved. All the others leave it out. In our tests on ThN and ThTe, the coupling raised the formation energy by 0.01 eV per atom in our DFT code, but by 0.06 and 0.03 in VASP.", "The hull is built from a list of measured and predicted phases of these elements, in the same method. Most of those were relaxed by a learned potential and then loosely by DFT, which in a few left the potential's cell as it was.", "In our tests the cohesive energies of Th to Cm missed by up to 1 eV per atom.", "A label such as Cs1 counts that element's sites, in the structure's order.", "The formation energy is relative to bcc Cs, bcc K, fcc Th and orthorhombic S₈.", "Our list of phases has no other structure of this formula, so none was compared.", "Thorium has no stable isotope, so this crystal is radioactive.", "The gap in r²SCAN+rVV10 is typically 20 to 30% too narrow, by our tests."], "structure": {"cell": {"a": 20.28, "b": 4.277, "c": 9.487, "beta": 108.57}, "sites": [["Cs", "2a", 0, 0, 0], ["Cs", "4i", 0.348, 0, 0.6728], ["K", "2c", 0, 0, 0.5], ["Th", "4i", 0.3334, 0, 0.1724], ["S", "4i", 0.1731, 0, 0.64], ["S", "4i", 0.1821, 0, 0.041], ["S", "4i", 0.4695, 0, 0.2465]], "relaxed_in": "r²SCAN+rVV10", "before_relaxation": {"source": "a calculated one from the Alexandria database", "space_group": "C2/m", "cell": {"a": 20.459, "b": 4.319, "c": 9.619, "beta": 108.13}, "sites": [["Cs", "2a", 0, 0, 0], ["Cs", "4i", 0.3464, 0, 0.6675], ["K", "2c", 0, 0, 0.5], ["Th", "4i", 0.333, 0, 0.1695], ["S", "4i", 0.1739, 0, 0.646], ["S", "4i", 0.1829, 0, 0.0397], ["S", "4i", 0.4682, 0, 0.2441]]}}, "values": {"formation_energy_eV_per_atom": -1.938, "energy_above_hull_meV_per_atom": 14, "cohesive_energy_eV_per_atom": 4.81, "band_gap_eV": 2.33, "gap_is_direct": true, "least_direct_gap_eV": 2.33, "density_g_per_cm3": 4.66, "volume_Å3_per_atom": 32.5, "magnetic_order": "none", "formation_energy_with_spin_orbit_eV_per_atom": -1.937, "band_gap_with_spin_orbit_eV": 2.3, "least_direct_gap_with_spin_orbit_eV": 2.3, "dimensions_of_bonding": 3, "is_polar": false, "nearest_neighbours_Å": {"Th–S": 2.62, "K–S": 3.13, "Cs–S": 3.37}, "neighbours": {"Cs1": "6 S (4 at 3.37 and 2 at 3.59 Å)", "Cs2": "6 S at 3.46 to 3.66 Å [CsS₆ octahedron, angles 70 to 105°]", "K": "6 S (4 at 3.13 and 2 at 3.33 Å) [KS₆ octahedron, angles 77 to 103°]", "Th": "6 S at 2.62 to 2.92 Å [ThS₆ octahedron, uneven bonds, angles 81 to 99°]", "S1": "2 Th at 2.81 Å (99° apart), 1 K at 3.33 Å and 3 Cs (1 at 3.46 and 2 at 3.57 Å)", "S2": "3 Th (2 at 2.89 and 1 at 2.92 Å) and 3 Cs (1 at 3.59 and 2 at 3.66 Å)", "S3": "1 Th at 2.62 Å, 2 K at 3.13 Å and 3 Cs (2 at 3.37 and 1 at 3.53 Å)"}, "lowest_mixture_of_other_formulas": [{"formula": "Cs2ThS3", "space_group": "C2/m", "share_of_atoms": 0.75, "formation_energy_eV_per_atom": -1.94, "structure_is_by_analogy": true}, {"formula": "K2ThS3", "space_group": "C2/m", "share_of_atoms": 0.25, "formation_energy_eV_per_atom": -1.986, "structure_is_from": "Alexandria"}], "energy_above_that_mixture_meV_per_atom": 14}, "notes_on_the_results": {"notes": ["Through its 6 S, Th shares edges with 4 Th. That count leaves out Cs and K.", "No moments survive from a start with parallel spins.", "The band gap is direct, at the zone-boundary point k = (1, 0, 0). Here k is in the reciprocal axes of the conventional cell."], "on_the_method": {"known_error": "On compounds with a large volume per atom in our tests, it missed measured formation enthalpies by 0.06 eV per atom and volumes by 1.7% on average. Its competing phases and elements may have used any of our builds. Put on one zero, their energies agreed within 0.13 meV per atom in nine of ten, but about one magnetic run in fifty ended in another state."}}, "run_times": {"relaxation_and_ground_state": ["The learned potential PET-MAD, first guess at the structure, which DFT may not use (12 atoms): 14 s on 4 vCPUs (Intel Xeon).", "Our DFT code, r²SCAN+rVV10 single point, 2 runs (12 atoms): 12 s (15 k-points) and 17 s (24 k-points, spin-polarised) on 4 vCPUs (Intel Xeon).", "Our DFT code, r²SCAN+rVV10 single point (12 atoms, 108 k-points): 6 s on 16 vCPUs (Intel Xeon).", "Our DFT code, r²SCAN+rVV10 relaxation (12 atoms, 24 k-points, 6 steps): 7 s on 16 vCPUs (Intel Xeon).", "Our DFT code, r²SCAN+rVV10 single point with band energies (12 atoms, 24 k-points, bands at 65 k-points): 8 s on 16 vCPUs (Intel Xeon).", "Our DFT code, r²SCAN+rVV10 single point with band energies (12 atoms, 24 k-points, bands at 5 k-points): 13 s on 4 vCPUs (Intel Xeon).", "Our DFT code, r²SCAN+rVV10+SOC single point with band energies (12 atoms, 15 k-points, bands at 8 k-points): 10 s on 16 vCPUs (Intel Xeon).", "Together these used 12 vCPU-minutes."]}}